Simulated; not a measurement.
{"formula": "Nb4C2SbP", "space_group": "P-6m2", "property": "orbital make-up of the electronic states", "method": {"name": "r²SCAN, with Löwdin's projections of the states", "program": "our DFT code", "known_error": "In our tests on 61 crystals, our DFT code and VASP agreed within 0.05 eV on a centre and 1 point on a share nine times in ten, but another choice of orbitals often changes a share by 10 to 60% of itself, and typically moves a centre by 0.1 eV, or by 0.3 for an early metal's d and 0.7 for a metal's p."}, "notes": ["Our DFT code projects the states on free atoms' orbitals, made orthogonal by Löwdin's method, and our own script averages over energy, so counts and shares are approximate.", "A shell's centre is the mean energy of the middle 80% of its filled states, over all its element's atoms, and its marks are the means around their 10% and 90% points. Its count includes its share of the bonds, so a formally empty shell has one too.", "Energies are from the Fermi level, and states are counted down to −17 eV. A shell may have gaps between its marks, so its centre is a mean and needn't be a level. Weight in a distant band can pull a mark far out, and the centre too.", "Densities of states are of both spins, and are converged to about 5%, except beside narrow peaks and in dips. Those at the Fermi level are averaged over about 0.1 eV, so beside a steep edge they take in its tail.", "The rest of the states lies in shells that aren't named, such as most elements' outer s, or in no orbital, as between the atoms. Most metals' empty p shells aren't projected on, so their neighbours' counts and shares take in part of that weight.", "These states are calculated without spin–orbit coupling, which would split Sb 5p."], "structure": {"cell": {"a": 3.327, "c": 12.336}, "sites": [["Nb", "2g", 0, 0, 0.3608], ["Nb", "2h", "1/3", "2/3", 0.1776], ["C", "2i", "2/3", "1/3", 0.2646], ["Sb", "1a", 0, 0, 0], ["P", "1d", "1/3", "2/3", 0.5]], "relaxed_in": "r²SCAN", "starting_structure": "a calculated one from the Open Quantum Materials Database"}, "values": {"filled_shells": {"Nb 4d": {"electrons_per_atom": 4.2, "centre_eV": -3.62, "lower_mark_eV": null, "upper_mark_eV": -0.8}, "C 2p": {"electrons_per_atom": 3.2, "centre_eV": -4.65, "lower_mark_eV": -6.1, "upper_mark_eV": -3.0}, "Sb 5s": {"electrons_per_atom": 1.5, "centre_eV": -10.28, "lower_mark_eV": -12.3, "upper_mark_eV": -5.8}, "Sb 5p": {"electrons_per_atom": 3.4, "centre_eV": -3.97, "lower_mark_eV": -7.2, "upper_mark_eV": -1.0}, "P 3p": {"electrons_per_atom": 3.6, "centre_eV": -4.18, "lower_mark_eV": -6.4, "upper_mark_eV": -2.0}}, "states_at_the_fermi_level_per_eV_per_atom": 0.46, "mean_states_per_eV_per_atom_in_ranges_from_the_fermi_level": {"−1.5 to 0 eV": 0.38, "−0.3 to 0 eV": 0.36, "0 to 0.3 eV": 0.47, "0 to 1.5 eV": 0.54}, "shares_at_the_fermi_level_percent": {"Nb 4d": 82, "Sb 5p": 7, "C 2p": 5, "P 3p": 2, "Sb 5s": 1, "the rest": 4}, "states_at_the_fermi_level_per_eV_per_atom_of_its_element": {"Nb 4d": 0.75, "C 2p": 0.087, "Sb 5s": 0.023, "Sb 5p": 0.24, "P 3p": 0.089}}, "ground_state": {"method": "r²SCAN", "program": "our DFT code", "energy_above_hull_meV_per_atom": 45, "magnetic_order": "none"}, "notes_on_the_results": {"notes": ["Part of Nb 4d lies far down, among the s bands, which pull its lower mark down to −8.7 eV, so that isn't given as a value.", "Within 1.5 eV of the Fermi level the density of states, per eV and atom and averaged over about 0.1 eV, is highest (0.85) at +1.40 eV. Within 1.5 eV of the Fermi level it is lowest (0.21) at the lower end of that range."]}, "run_times": {"this_property": ["Our DFT code, r²SCAN single point with density of states (8 atoms, 432 k-points, 3,174-point k-mesh for the density of states): 61 s on 4 vCPUs (Intel Xeon)."]}}